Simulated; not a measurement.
{"series": "Ions by the loss of OMe from B(OMe)2X, in the gas", "what_changes": "the ligand X", "about": "These values are gathered from the members' own records, and the series may have further members that aren't given here. A pair of members is compared in the methods that have both. The methods disagree on it if two put it in opposite orders, each by more than any stated margin, and it's otherwise too close to tell if one is within that margin. Signs are counted likewise. A percentage is null where the mean size is within the margin. Agreement between methods doesn't show that they're right.", "quantities": [{"quantity": "the threshold at 0 K of dissociative attachment, with the electron on what is lost, in eV", "methods_and_checks": ["A threshold is the least energy that an electron has to bring for the parts at rest, with no barrier or resonance calculated, and a negative one means that the step gives out energy. Single points in PySCF, in a triple-zeta basis with diffuse functions (quadruple zeta for CCSD(T)), on ωB97X-D3(BJ) structures, with a shared spin–orbit shift and, unless the value is vertical, zero-point energy. A member may never have been made. Each ion has the lowest form that any start reached. Other isomers weren't searched for, and may lie lower. Thresholds of attachment aren't checked against measurements."], "members": [{"member": "e⁻ + BH(OMe)2 → BH(OMe) + OCH3⁻ (X = H)", "ωB97M-V": 4.36, "PBE0-D3(BJ)": 4.2, "r²SCAN-D4": 4.09, "B2GP-PLYP-D3(BJ)": 4.28, "CCSD(T)": 4.31}, {"member": "e⁻ + BMe(OMe)2 → BMe(OMe) + OCH3⁻ (X = Me)", "ωB97M-V": 4.29, "PBE0-D3(BJ)": 4.1, "r²SCAN-D4": 4.0, "B2GP-PLYP-D3(BJ)": 4.2, "CCSD(T)": 4.25}, {"member": "e⁻ + B(OMe)3 → B(OMe)2 + OCH3⁻ (X = OMe, methoxo)", "ωB97M-V": 4.33, "PBE0-D3(BJ)": 4.11, "r²SCAN-D4": 4.01, "B2GP-PLYP-D3(BJ)": 4.22, "CCSD(T)": 4.29}], "agreement": {"margin": 0.05, "all methods": {"on_each_member's_sign": {"agree": 3, "disagree": 0}, "on_each_pair's_order": {"agree": 1, "disagree": 0, "too_close_to_tell": 2}}, "PBE0-D3(BJ) against ωB97M-V": {"on_each_member's_sign": {"agree": 3, "disagree": 0}, "on_each_pair's_order": {"agree": 1, "disagree": 0, "too_close_to_tell": 2}, "mean_difference": -0.19, "mean_absolute_difference_as_percent_of_the_mean_size": 4.4, "mean_absolute_difference_in_changes_between_members_as_percent_of_their_mean_size": null}, "r²SCAN-D4 against ωB97M-V": {"on_each_member's_sign": {"agree": 3, "disagree": 0}, "on_each_pair's_order": {"agree": 1, "disagree": 0, "too_close_to_tell": 2}, "mean_difference": -0.293, "mean_absolute_difference_as_percent_of_the_mean_size": 6.8, "mean_absolute_difference_in_changes_between_members_as_percent_of_their_mean_size": null}, "B2GP-PLYP-D3(BJ) against ωB97M-V": {"on_each_member's_sign": {"agree": 3, "disagree": 0}, "on_each_pair's_order": {"agree": 1, "disagree": 0, "too_close_to_tell": 2}, "mean_difference": -0.0933, "mean_absolute_difference_as_percent_of_the_mean_size": 2.2, "mean_absolute_difference_in_changes_between_members_as_percent_of_their_mean_size": null}, "CCSD(T) against ωB97M-V": {"on_each_member's_sign": {"agree": 3, "disagree": 0}, "on_each_pair's_order": {"agree": 1, "disagree": 0, "too_close_to_tell": 2}, "mean_difference": -0.0433, "mean_absolute_difference_as_percent_of_the_mean_size": 1.0, "mean_absolute_difference_in_changes_between_members_as_percent_of_their_mean_size": null}}}, {"quantity": "the threshold at 0 K of dissociative ionisation, in eV", "methods_and_checks": ["A threshold is the least energy that an electron has to bring for the parts at rest, with no barrier or resonance calculated, and a negative one means that the step gives out energy. Single points in PySCF, in a triple-zeta basis with diffuse functions (quadruple zeta for CCSD(T)), on ωB97X-D3(BJ) structures, with a shared spin–orbit shift and, unless the value is vertical, zero-point energy. A member may never have been made. Each ion has the lowest form that any start reached. Other isomers weren't searched for, and may lie lower. The check that follows covers only the members that are marked as within it. On 16 measured thresholds of dissociative ionisation (of halomethanes, three hydrides and three carbonyls), ωB97M-V is off by a mean of 0.25 eV (2.1%), which passes the limit of 3% that was set beforehand, as do its trends."], "members": [{"member": "e⁻ + BH(OMe)2 → BH(OMe)⁺ + OCH3 + 2 e⁻ (X = H)", "ωB97M-V": 12.04, "PBE0-D3(BJ)": 12.05, "r²SCAN-D4": 12.01, "B2GP-PLYP-D3(BJ)": 12.05, "CCSD(T)": 12.18}, {"member": "e⁻ + BMe(OMe)2 → BMe(OMe)⁺ + OCH3 + 2 e⁻ (X = Me)", "ωB97M-V": 11.33, "PBE0-D3(BJ)": 11.28, "r²SCAN-D4": 11.25, "B2GP-PLYP-D3(BJ)": 11.34, "CCSD(T)": 11.52}, {"member": "e⁻ + B(OMe)3 → B(OMe)2⁺ + OCH3 + 2 e⁻ (X = OMe, methoxo)", "ωB97M-V": 11.66, "PBE0-D3(BJ)": 11.6, "r²SCAN-D4": 11.59, "B2GP-PLYP-D3(BJ)": 11.65, "CCSD(T)": 11.86}], "agreement": {"margin": 0.05, "all methods": {"on_each_member's_sign": {"agree": 3, "disagree": 0}, "on_each_pair's_order": {"agree": 3, "disagree": 0}}, "PBE0-D3(BJ) against ωB97M-V": {"on_each_member's_sign": {"agree": 3, "disagree": 0}, "on_each_pair's_order": {"agree": 3, "disagree": 0}, "mean_difference": -0.0333, "mean_absolute_difference_as_percent_of_the_mean_size": 0.3, "mean_absolute_difference_in_changes_between_members_as_percent_of_their_mean_size": 9.9}, "r²SCAN-D4 against ωB97M-V": {"on_each_member's_sign": {"agree": 3, "disagree": 0}, "on_each_pair's_order": {"agree": 3, "disagree": 0}, "mean_difference": -0.06, "mean_absolute_difference_as_percent_of_the_mean_size": 0.5, "mean_absolute_difference_in_changes_between_members_as_percent_of_their_mean_size": 7.0}, "B2GP-PLYP-D3(BJ) against ωB97M-V": {"on_each_member's_sign": {"agree": 3, "disagree": 0}, "on_each_pair's_order": {"agree": 3, "disagree": 0}, "mean_difference": 0.00333, "mean_absolute_difference_as_percent_of_the_mean_size": 0.1, "mean_absolute_difference_in_changes_between_members_as_percent_of_their_mean_size": 2.8}, "CCSD(T) against ωB97M-V": {"on_each_member's_sign": {"agree": 3, "disagree": 0}, "on_each_pair's_order": {"agree": 3, "disagree": 0}, "mean_difference": 0.177, "mean_absolute_difference_as_percent_of_the_mean_size": 1.5, "mean_absolute_difference_in_changes_between_members_as_percent_of_their_mean_size": 8.5}}}, {"quantity": "the threshold at 0 K of dissociative attachment, with the electron on what remains, in eV", "methods_and_checks": ["A threshold is the least energy that an electron has to bring for the parts at rest, with no barrier or resonance calculated, and a negative one means that the step gives out energy. Single points in PySCF, in a triple-zeta basis with diffuse functions (quadruple zeta for CCSD(T)), on ωB97X-D3(BJ) structures, with a shared spin–orbit shift and, unless the value is vertical, zero-point energy. A member may never have been made. Each ion has the lowest form that any start reached. Other isomers weren't searched for, and may lie lower. Thresholds of attachment aren't checked against measurements."], "members": [{"member": "e⁻ + BH(OMe)2 → BH(OMe)⁻ + OCH3 (X = H)", "PBE0-D3(BJ)": 5.59}, {"member": "e⁻ + BMe(OMe)2 → BMe(OMe)⁻ + OCH3 (X = Me)", "PBE0-D3(BJ)": 5.46}, {"member": "e⁻ + B(OMe)3 → B(OMe)2⁻ + OCH3 (X = OMe, methoxo)", "ωB97M-V": 5.25, "PBE0-D3(BJ)": 5.17, "r²SCAN-D4": 5.13, "B2GP-PLYP-D3(BJ)": 5.38, "CCSD(T)": 5.31}]}]}